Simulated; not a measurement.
{"formula": "Sc4SbAs2Se", "space_group": "P2/m", "property": "Mössbauer parameters", "of": {"nucleus": "121Sb"}, "method": {"name": "r²SCAN", "program": "dft", "known_error": "In our tests its isomer shifts missed 16 measured ones by 0.5 mm/s on average, and its quadrupole couplings missed 83 measured ones of various elements, three of them Sb's, by 10% in the median."}, "notes": ["The parameters are for atoms at rest. Velocities are for the γ ray of 37.13 keV. The coupling is eQVzz, for the ground level's tabulated quadrupole moment Q of −543 mb (Stone, IAEA, INDC(NDS)-0833, 2021).", "The isomer shift is against InSb, from the density at the nucleus by a straight line that is fitted to the measured shifts of 16 sites. In our tests that line put InSb itself at +0.47 mm/s, and not at zero. How well it ranks similar crystals hasn't been tested.", "Spin–orbit coupling is left out, which can move the gradients at and beside Sb. In our tests it moved some heavy elements' by next to nothing, and Bi's in Bi₂Se₃ by over half."], "caution": "Some of these results are doubtful; see the notes after them.", "values": {"sites": {"Sb": {"isomer_shift_mm_per_s": 1.4, "quadrupole_coupling_mm_per_s": -0.44, "Vzz_1e21_V_per_m2": 1.01, "asymmetry": 0.5, "Vzz_axis": "along b"}}}, "structure": {"cell": {"a": 6.829, "b": 3.932, "c": 6.855, "beta": 109.33}, "sites": [["Sc", "2m", 0.2477, 0, 0.7341], ["Sc", "2n", 0.2599, 0.5, 0.2677], ["Sb", "1a", 0, 0, 0], ["As", "1f", 0, 0.5, 0.5], ["As", "1g", 0.5, 0, 0.5], ["Se", "1e", 0.5, 0.5, 0]], "relaxed_in": "r²SCAN", "starting_structure": "a calculated one from the Alexandria database"}, "ground_state": {"method": "r²SCAN", "program": "dft", "energy_above_hull_meV_per_atom": 22, "magnetic_order": "none"}, "notes_on_the_results": {"notes": ["At Sb, a coarser mesh of k-points changes the quadrupole coupling by 0.03 mm/s.", "By Löwdin's projections, Sb's valence shell holds 1.58 s and 4.08 p electrons, of which the p orbital along the axis of Vzz holds 1.35 electrons, and the two across it 1.37 each on average. These counts move charge from anions to cations, so they compare only between sites with like neighbours, and to about 0.03 electron. In our tests an imbalance of under 0.2 electron followed the gradient poorly. In a few test crystals an s electron was worth about −19 mm/s of shift, and a p electron +1."]}, "run_times": {"this_property": ["r²SCAN single point with electric field gradients, 2 runs (8 atoms): 23 s (1,024 k-points) and 30 s (2,304 k-points) on 16 vCPUs (AMD EPYC).", "r²SCAN single point (8 atoms, 540 k-points): 14 s on 16 vCPUs (AMD EPYC).", "Together these used 18 vCPU-minutes."]}}